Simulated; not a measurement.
{"material": "amorphous ZrO₂", "defect": "Cd in place of Zr", "method": "These results are calculated by density functional theory, in the hybrid HSE06 unless a key names another functional. The film is modelled by 6 periodic cells, with no surface, which were chosen from 12 for a low energy and a wide gap. First the learned potential PET-MAD-S 1.6 quenched them from the melt at about 70 K/ps, with springs to keep hot anions from pairing. r²SCAN then aged each by keeping whichever of over 100 local disturbances lowered it, and r²SCAN+rVV10 relaxed it to zero stress. Plain r²SCAN then relaxed its atoms once more. Each site is a random Zr atom of a cell. The film only relaxes about the defect, and isn't melted or annealed with it, so an impurity that was there during growth may be bonded otherwise. Our plane-wave PAW DFT code relaxed each charge at fixed volume and spin, first in r²SCAN (500 eV) from distorted starts and from the neighbouring charges' structures, and then in HSE06 (450 eV) from the best of those, at Γ. Spin–orbit coupling and zero-point motion are left out. Charged cells have Kumagai and Oba's correction, and vertical levels that of Gake et al., both in our own code, with the film's dielectric constants from perturbation theory in r²SCAN, at Γ in one to three of its cells.", "known_error": "In our tests, mostly on vacancies, H and main-group guests in oxides and nitrides, a site's thermodynamic level in HSE06 moved by 0.05 eV in VASP at the same structures (root mean square), by 0.2 in a cell four times as large, and by 0.2 with 60% more starts, which moved a mean of six sites by 0.1. Most hardly moved, and a few by 1 eV or more. Those starts moved HSE06's vertical levels by 0.4 eV, and formation energies in both HSE06 and r²SCAN by 0.2, apart from two sites in Si₃N₄. Where we compared them, HSE06's gaps of such cells lay from about 1.5 eV under measured ones (SiO₂ and AlN) to about 1 over (Nb₂O₅), so whether a level near an edge is in a real film's gap isn't settled.", "check_against_measurements": "In HSE06, eleven vertical levels in amorphous oxides were 0.9 eV from measured absorption, photoemission and detrapping energies (root mean square), which misses our bar of 0.6, though an absorption also has the attraction that these leave out. The error in a change was 1.2 eV, against 2.1 for predicting none. HSE06's thermodynamic levels in two silicate glasses failed against redox potentials in melts: under 80% of pairs were in order, and changes were worse than predicting none. A melt compensates each charge and these cells don't, and the errors follow the defect's charge, by about 1 eV for each unit.", "definitions": "A level is the Fermi level at which two relaxed charges are equal in energy, whatever barrier lies between them. A vertical level keeps the atoms of its first charge, and has no attraction between electron and hole. Each method's edges are its own highest filled and lowest empty levels of the same cell with nothing added. They can be tail states, and they and the film's own traps can lie on the miscoordinated atoms that a fast quench leaves. U is the level at which a charge gains an electron less that at which it loses one. It is given only at sites where every carrier is on or beside the defect, and the spin on the Cd changes in both steps with no bond between anions made or broken, so its mean needn't be the difference of the mean levels. A carrier counts as spread if under about half of it lies in a sphere of 15 atoms' volume. So small a cell can't hold a shallow, hydrogen-like state. A state with no unpaired electron is spin-restricted. Each method has its own state of each charge, which is the lowest that it found, except that one with a spread carrier has to be 0.7 eV lower to count, and one with a carrier trapped elsewhere 0.5 eV. Charges that weren't tried can be lower, as the film itself can trap further carriers. A bond is any contact within 0.45 Å of the covalent radii's sum that no third atom bridges at over 80°. Formation energies have the Fermi level at the method's own valence edge, and exchange atoms with hcp Cd and ω-Zr. They leave out what the glass itself gained, where undoing the defect shows a gain. If the Cd held all the change, its formal valence would be the charge plus 4. An atom's spin or share is that in its Voronoi cell.", "charges_tried": ["0", "−1", "−2"], "site": "5 of 6", "place_angstrom": [5.82, 5.89, 1.76], "bonds_of_the_Zr_that_was_there_in_r2scan": "O at 1.96, O at 2.04, O at 2.12, O at 2.13, O at 2.18, O at 2.19 Å", "the_host_cells_atoms_by_number_of_bonds_in_r2scan": {"O": {"2": 2, "3": 42, "4": 27, "5": 1}, "Zr": {"5": 1, "6": 13, "7": 16, "8": 6}}, "structure_before_relaxing_made_from_the_r2scan_host": {"lattice_angstrom": [[11.204, 0.225, 0.148], [0.222, 10.818, -0.21], [0.147, -0.21, 11.094]], "positions_angstrom": {"O1": [10.89, 10.2, 6.5], "O2": [0.36, 4.47, 8.98], "O3": [2.7, 1.7, 4.26], "O4": [1.97, 10.28, 7.81], "O5": [10.08, 2.82, 10.54], "O6": [5.48, 2.83, 4.78], "O7": [5.04, 0.45, 3.21], "O8": [6.17, 8.89, 4.09], "O9": [1.92, 9.09, 10.5], "O10": [4.14, 3.15, 9.76], "O11": [0.84, 1.11, 2.37], "O12": [7.77, 1.85, 2.73], "O13": [2.63, 1.55, 0.39], "O14": [1.19, 3.8, 0.32], "O15": [4.67, 7.08, 9.78], "O16": [3.24, 2.9, 6.46], "O17": [1.28, 7.68, 4.29], "O18": [2.52, 5.21, 7.84], "O19": [7.47, 0.06, 6.06], "O20": [2.7, 5.44, 1.47], "O21": [10.28, 1.81, 4.56], "O22": [6.87, 7.38, 0.7], "O23": [0.3, 4.13, 6.04], "O24": [10.19, 2.56, 7.76], "O25": [10.8, 9.93, 1.43], "O26": [4.38, 7.54, 1.71], "O27": [7.12, 6.85, 3.22], "O28": [11.03, 7.25, 10.78], "O29": [4.79, 0.23, 5.97], "O30": [9.69, 4.94, 4.52], "O31": [9.7, 10.87, 9.05], "O32": [9.7, 5.46, 0.85], "O33": [10.07, 2.91, 2.05], "O34": [9.14, 7.84, 1.9], "O35": [2.51, 10.11, 5.38], "O36": [2.15, 5.13, 4.26], "O37": [9.0, 8.88, 10.55], "O38": [9.23, 0.97, 0.76], "O39": [6.36, 2.26, 7.9], "O40": [8.51, 8.19, 6.68], "O41": [6.8, 10.05, 9.03], "O42": [8.43, 10.26, 3.4], "O43": [9.81, 7.74, 4.38], "O44": [4.18, 0.34, 8.48], "O45": [7.2, 5.64, 5.64], "O46": [0.42, 6.78, 6.59], "O47": [3.89, 7.79, 4.62], "O48": [4.35, 9.53, 10.66], "O49": [1.83, 1.82, 8.64], "O50": [10.95, 10.18, 3.94], "O51": [1.6, 7.66, 1.62], "O52": [2.91, 10.03, 2.82], "O53": [8.48, 4.42, 7.31], "O54": [7.82, 2.66, 5.45], "O55": [4.72, 5.53, 3.45], "O56": [4.66, 5.13, 5.95], "O57": [5.74, 7.42, 6.9], "O58": [7.32, 7.23, 9.29], "O59": [0.99, 1.46, 6.32], "O60": [2.79, 7.69, 7.61], "O61": [0.53, 0.34, 10.2], "O62": [7.14, 1.96, 10.75], "O63": [0.31, 8.46, 8.47], "O64": [6.81, 9.99, 0.74], "O65": [9.6, 6.25, 8.82], "O66": [7.54, 4.67, 2.09], "O67": [2.15, 6.25, 10.26], "O68": [5.98, 4.94, 8.21], "O69": [3.77, 3.03, 2.38], "O70": [11.19, 6.23, 2.79], "O71": [7.97, 4.44, 10.28], "O72": [5.27, 4.54, 0.44], "Zr73": [6.42, 3.89, 6.37], "Zr74": [3.07, 7.94, 0.08], "Zr75": [6.74, 1.24, 4.27], "Zr76": [6.13, 8.51, 10.31], "Zr77": [9.62, 4.12, 9.04], "Zr78": [8.42, 3.24, 0.89], "Zr79": [3.2, 1.03, 2.34], "Zr80": [0.26, 2.06, 0.53], "Zr81": [7.96, 0.06, 10.62], "Zr82": [11.11, 0.8, 8.26], "Zr83": [11.08, 8.49, 2.81], "Zr84": [0.84, 6.49, 8.65], "Zr85": [8.92, 6.85, 10.73], "Zr86": [10.99, 9.47, 10.43], "Zr87": [6.07, 3.49, 9.68], "Zr88": [9.68, 0.8, 2.75], "Zr89": [4.27, 6.28, 7.85], "Zr90": [3.67, 3.69, 4.51], "Zr91": [6.09, 0.3, 7.6], "Zr92": [0.67, 5.75, 0.69], "Zr93": [7.34, 8.83, 2.36], "Zr94": [0.93, 0.61, 4.47], "Zr95": [1.55, 3.49, 7.53], "Zr96": [9.26, 9.5, 5.44], "Zr97": [7.84, 6.55, 7.5], "Zr98": [3.29, 3.73, 0.51], "Zr99": [2.96, 0.88, 6.88], "Zr100": [2.69, -0.08, 9.9], "Zr101": [9.7, 3.31, 5.79], "Zr102": [1.42, 8.63, 6.53], "Zr103": [9.01, 5.92, 2.86], "Zr104": [5.75, 6.85, 4.9], "Zr105": [2.85, 6.77, 3.14], "Zr106": [4.32, 9.78, 4.24], "Zr107": [0.25, 5.83, 4.84], "Cd108": [5.82, 5.89, 1.76]}}, "gap_in_hse06_ev": 5.26, "gap_in_r2scan_ev": 4.09, "levels": [{"charges": "0/−1", "above_valence_edge_in_hse06_ev": 2.13, "below_conduction_edge_in_hse06_ev": 3.13, "above_valence_edge_in_r2scan_ev": 1.07, "notes_on_hse06": ["Here the spin changes on the atoms beside the Cd, and hardly on the Cd itself."]}, {"charges": "−1/−2", "above_valence_edge_in_hse06_ev": 0.97, "below_conduction_edge_in_hse06_ev": 4.29, "above_valence_edge_in_r2scan_ev": 0.22, "notes_on_hse06": ["Here the spin changes on the atoms beside the Cd, and hardly on the Cd itself."]}, {"charges": "0/−2", "above_valence_edge_in_hse06_ev": 1.55, "below_conduction_edge_in_hse06_ev": 3.71, "above_valence_edge_in_r2scan_ev": 0.64}], "vertical_levels": [{"from_charge": "−1", "to_charge": "−2", "above_valence_edge_in_hse06_ev": 2.93, "below_conduction_edge_in_hse06_ev": 2.33}], "states_in_hse06": [{"charge": "0", "unpaired_electrons": 0, "carriers": "on or beside the defect", "lowest_of_the_charges_tried_at_fermi_levels": "below 1.55 eV", "formation_energy_in_r2scan_ev": 9.76, "bonds_of_the_added_Cd": "O at 2.15, O at 2.21, O at 2.22, O at 2.38, O at 2.48, O at 2.50 Å", "new_bonds_between_anions": ["O32–O66 at 1.46 Å"], "other_minima": [{"uncorrected_energy_over_this_in_hse06_ev": 0.82, "unpaired_electrons": 2, "carriers": "some trapped elsewhere in the film"}], "unpaired_electrons_tried_in_either_method": [0, 2], "starts": {"HSE06": 3, "r²SCAN": 25}, "largest_force_ev_per_angstrom": 0.023, "relaxed_positions_of_atoms_that_moved_over_0.15_angstrom": {"O2": [0.33, 4.29, 8.93], "O5": [10.04, 2.96, 10.67], "O9": [1.93, 9.27, 10.69], "O10": [4.14, 3.56, 9.63], "O13": [2.88, 1.61, 0.35], "O14": [1.3, 3.8, 0.51], "O18": [2.47, 5.34, 7.91], "O20": [2.99, 5.58, 1.24], "O24": [10.05, 2.45, 7.77], "O26": [4.2, 7.89, 1.8], "O28": [10.73, 6.43, 10.96], "O30": [9.81, 4.9, 4.65], "O32": [8.79, 5.28, 1.41], "O34": [9.08, 7.88, 2.04], "O37": [9.18, 8.77, 10.56], "O45": [7.29, 5.66, 5.46], "O52": [2.78, 10.2, 2.93], "O60": [3.1, 7.81, 7.41], "O61": [0.57, 0.5, 10.21], "O62": [7.28, 1.88, 10.52], "O63": [0.41, 8.33, 8.73], "O66": [7.72, 4.65, 2.18], "O67": [1.94, 6.45, 10.28], "O68": [6.12, 4.99, 8.14], "O70": [11.04, 6.2, 2.78], "O72": [5.53, 4.01, 0.52], "Zr78": [8.31, 3.08, 0.91], "Zr84": [0.58, 6.34, 8.75], "Zr85": [8.74, 6.81, 10.73], "Zr86": [11.05, 9.66, 10.51], "Zr92": [0.88, 5.74, 0.84], "Zr95": [1.71, 3.56, 7.56], "Zr98": [3.48, 3.75, 0.47], "Zr103": [8.87, 6.13, 3.34], "Cd108": [5.63, 5.88, 1.58]}}, {"charge": "−1", "unpaired_electrons": 1, "carriers": "on or beside the defect", "formation_energy_in_r2scan_ev": 10.83, "correction_included_in_hse06_ev": 0.09, "bonds_of_the_added_Cd": "O at 2.11, O at 2.21, O at 2.21, O at 2.39, O at 2.43, O at 2.49 Å", "atoms_with_most_spin": [{"atom": "O66", "spin": 0.58, "from_the_added_atom_angstrom": 2.4, "bonds": "Zr at 2.06, Zr at 2.08, Cd at 2.43 Å"}, {"atom": "O32", "spin": 0.4, "from_the_added_atom_angstrom": 3.7, "bonds": "Zr at 2.11, Zr at 2.19, Zr at 2.58, Zr at 2.67 Å"}], "other_minima": [{"uncorrected_energy_over_this_in_hse06_ev": -0.39, "unpaired_electrons": 1, "carriers": "some trapped elsewhere in the film"}, {"uncorrected_energy_over_this_in_hse06_ev": -0.09, "unpaired_electrons": 1, "carriers": "some trapped elsewhere in the film"}], "unpaired_electrons_tried_in_either_method": [1], "starts": {"HSE06": 4, "r²SCAN": 13}, "largest_force_ev_per_angstrom": 0.03, "relaxed_positions_of_atoms_that_moved_over_0.15_angstrom": {"O10": [4.07, 3.46, 9.64], "O13": [2.77, 1.59, 0.36], "O20": [2.85, 5.56, 1.29], "O26": [4.23, 7.81, 1.77], "O28": [10.95, 7.12, 10.86], "O32": [9.39, 5.46, 0.99], "O52": [2.8, 10.17, 2.92], "O60": [3.03, 7.79, 7.43], "O62": [7.18, 1.86, 10.59], "O63": [0.43, 8.4, 8.56], "O66": [7.77, 4.59, 2.13], "O72": [5.42, 4.09, 0.5], "Zr78": [8.37, 3.1, 0.85], "Zr84": [0.66, 6.4, 8.68], "Zr103": [9.01, 6.02, 2.99]}}, {"charge": "−2", "unpaired_electrons": 0, "lowest_of_the_charges_tried_at_fermi_levels": "above 1.55 eV", "formation_energy_in_r2scan_ev": 11.05, "correction_included_in_hse06_ev": 0.32, "bonds_of_the_added_Cd": "O at 2.10, O at 2.20, O at 2.23, O at 2.33, O at 2.39 Å", "unpaired_electrons_tried_in_either_method": [0], "starts": {"HSE06": 2, "r²SCAN": 11}, "largest_force_ev_per_angstrom": 0.036, "relaxed_positions_of_atoms_that_moved_over_0.15_angstrom": {"O10": [4.06, 3.47, 9.64], "O13": [2.78, 1.59, 0.36], "O20": [2.82, 5.55, 1.31], "O26": [4.21, 7.81, 1.76], "O52": [2.8, 10.19, 2.92], "O60": [3.0, 7.79, 7.46], "O66": [7.74, 4.53, 2.17], "O72": [5.39, 4.09, 0.5], "Zr84": [0.69, 6.45, 8.65]}}]}